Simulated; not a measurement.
{"material": "IrSn₂ on 6H-SiC(000-1)", "family": "contacts to silicon carbide", "design": {"semiconductor": "6H-SiC", "face": "(000-1)", "contact": "IrSn2"}, "name": "IrSn₂ on 6H-SiC(000-1)", "semiconductor": "6H-SiC", "semiconductor_face": "(000-1)", "contact": "IrSn2", "contact_structure": "relaxed from COD 9009019", "contact_space_group": "Fm-3m", "spin": "none, so any magnetic order is left out", "terminating_element": null, "segregated_element": null, "method": "Periodic cells of alternating semiconductor and contact, each with two interfaces and its own orientation of the contact, which takes the strain. The learned potential PET-MAD chose each cell's endings and arrangement. Our DFT code then relaxed all but the semiconductor's middle in r²SCAN (PAW, 480 eV). A barrier joins r²SCAN's Fermi level to the bulk's HSE06 band edges through the electrostatic potential in that middle, with spin–orbit coupling in the valence edge. It is the named face's, and the interface energy is the mean of that face's and the opposite one's. The interface energy is against the bulk semiconductor and the strained contact, whose strain energy is the learned potential's, at the chemical potentials given, which are in the middle of any range that is left free, and against the pure element for any added atoms. That with no reservoir has each cell at the potentials that favour it least, of those that the two crystals allow. A relaxation has settled once its forces are under 0.12 eV/Å and the next step promises under 0.03 eV, or once they are under 0.35 eV/Å and two steps have gained under 0.03 eV.", "check_against_measurements": {"summary": "This method failed its comparison with measurements on such contacts. Against 8 published barriers of cleanly laid or reacted contacts on bare 6H-SiC, it was 0.39 eV off (root mean square), and 0.18 eV too high on average. Seven more, on oxygen-covered 3C-SiC, were 0.71 eV too low. Over all 15, the difference between two contacts was 0.51 eV off, which is worse than the 0.41 eV of predicting none, and had the right sign in only 12 of 23 pairs that differ by 0.2 eV or more. Most compounds, and interface energies, are unchecked. The calculated gaps are 0.11 to 0.14 eV under the measured ones in Hara's thesis (Kyoto University). So these values are this method's, and aren't known to be a real contact's.", "properties": {}}, "notes": ["on this polar face the barrier is rough, as the potential's slope in the semiconductor's middle is followed in a straight line to the face", "every interface is clean and at 0 K; the search lets the outer 3 to 4 Å of each crystal mix, which for a reactive metal can take up most or all of the contact, as that may be only 11 Å thick", "the search is short and can miss the lowest arrangement, and the barriers have no image lowering or band bending", "the k-mesh is shifted to leave out the zone's centre, so states at a band's very edge aren't sampled; a negative barrier means that the Fermi level lies in the band, and its size is rough", "VASP supplied the band edges' small steps from the k-mesh to the true extrema, and the spin–orbit shift", "the search could add or remove outer atoms, so the element that meets the contact needn't be the one that usually ends this face"], "electron_barrier_eV": 1.2, "hole_barrier_eV": 1.71, "hse06_band_gap_eV": 2.91, "interface_energy_J_per_m2": 1.59, "interface_energy_with_no_reservoir_J_per_m2": 2.13, "values_are": "means over the cells", "cells_without_a_result": 0, "barrier_standard_error_eV": 0.35, "barrier_standard_error_is": "from these cells' scatter", "chemical_potentials_against_the_elements_eV": {"Si": -0.36, "C": -0.36, "Ir": -0.57, "Sn": -0.29}, "cells": [{"contact_face": "(111)", "contact_strains_percent": [2.5, 2.5], "area_angstrom2": 73.8, "formula": "C72Ir17Si80Sn28", "electron_barrier_eV": 1.55, "hole_barrier_eV": 1.36, "interface_energy_J_per_m2": 1.57, "rough_electron_barrier_at_the_opposite_face_eV": 1.37, "k_mesh": [4, 4, 1], "largest_force_eV_per_angstrom": 0.086, "relaxation_settled": true, "thickest_mixed_layer_angstrom": 0.3, "contact_atoms": 45, "contact_atoms_over_3.6_angstrom_from_the_semiconductors": 28, "structure_from_the_learned_potential": {"lattice_angstrom": [[9.23, 0.0, 0.0], [4.615, 7.993, 0.0], [-1.403, -2.767, 35.47]], "species": ["Sn", "Sn", "Sn", "Sn", "Ir", "Ir", "Ir", "Sn", "Sn", "Sn", "Sn", "Ir", "Si", "Si", "Si", "Si", "Si", "Si", "Si", "Si", "Si", "C", "C", "C", "C", "C", "C", "C", "C", "C", "Si", "Si", "Si", "Si", "Si", "Si", "Si", "Si", "Si", "C", "C", "C", "C", "C", "C", "C", "C", "C", "Si", "Si", "Si", "Si", "Si", "Si", "Si", "Si", "Si", "C", "C", "C", "C", "C", "C", "C", "C", "C", "Si", "Si", "Si", "Si", "Si", "Si", "Si", "Si", "Si", "C", "C", "C", "C", "C", "C", "C", "C", "C", "Si", "Si", "Si", "Si", "Si", "Si", "Si", "Si", "Si", "C", "C", "C", "C", "C", "C", "C", "C", "C", "Si", "Si", "Si", "Si", "Si", "Si", "Si", "Si", "Si", "C", "C", "C", "C", "C", "C", "C", "C", "C", "Si", "Si", "Si", "Si", "Si", "Si", "Si", "Si", "Si", "C", "C", "C", "C", "C", "C", "C", "C", "C", "Si", "Si", "Si", "Si", "Si", "Si", "Si", "Si", "Si", "C", "C", "C", "C", "C", "C", "C", "C", "C", "Si", "Si", "Si", "Si", "Si", "Si", "Si", "Ir", "Si", "Ir", "Ir", "Ir", "Ir", "Sn", "Sn", "Sn", "Sn", "Sn", "Sn", "Sn", "Sn", "Ir", "Ir", "Ir", "Ir", "Sn", "Sn", "Sn", "Sn", "Sn", "Sn", "Sn", "Sn", "Ir", "Ir", "Ir", "Ir", "Sn", "Sn", "Sn", "Sn"], "cartesian_positions_angstrom": [[9.23, 5.33, -14.325], [2.486, 1.444, -14.13], [4.609, 5.122, -14.132], [6.732, 1.442, -14.126], [6.805, 6.73, -13.261], [11.643, 6.725, -13.26], [9.227, 2.544, -13.264], [13.837, 7.999, -13.046], [9.224, 7.799, -12.616], [11.367, 4.095, -12.615], [7.088, 4.101, -12.617], [4.611, 2.665, -12.355], [9.23, 1.865, -10.661], [12.23, 7.063, -10.662], [6.23, 7.063, -10.663], [4.615, 4.284, -10.406], [3.213, 1.858, -10.404], [6.018, 1.856, -10.405], [9.23, 7.134, -10.183], [10.792, 4.429, -10.181], [7.669, 4.429, -10.183], [7.654, 0.911, -10.01], [1.576, 0.911, -10.011], [4.615, 6.176, -10.012], [10.782, 6.226, -9.728], [9.23, 3.539, -9.729], [7.678, 6.227, -9.73], [3.087, 3.549, -9.605], [4.616, 0.902, -9.607], [6.143, 3.548, -9.608], [1.547, 0.896, -8.006], [7.682, 0.896, -8.005], [4.615, 6.208, -8.007], [10.787, 6.23, -7.84], [7.673, 6.23, -7.842], [9.23, 3.532, -7.841], [3.089, 3.548, -7.773], [4.615, 0.902, -7.774], [6.142, 3.548, -7.775], [13.845, 7.994, -7.386], [6.178, 0.012, -7.248], [7.695, 2.64, -7.248], [3.098, 5.347, -7.248], [1.536, 2.64, -7.248], [3.052, 0.012, -7.249], [6.133, 5.347, -7.249], [9.23, 5.33, -7.246], [4.616, 2.666, -7.159], [0.001, 0.002, -5.415], [1.535, 2.65, -5.351], [3.089, 5.341, -5.35], [3.063, 0.004, -5.351], [4.616, 2.665, -5.3], [6.143, 5.341, -5.351], [6.169, 0.004, -5.35], [7.697, 2.651, -5.351], [9.231, 5.33, -5.347], [7.705, 0.881, -4.728], [9.231, 3.55, -4.723], [10.772, 6.219, -4.723], [1.527, 0.881, -4.728], [3.069, 3.558, -4.715], [4.616, 6.233, -4.728], [4.616, 0.879, -4.715], [6.163, 3.558, -4.715], [7.689, 6.219, -4.724], [7.692, 0.888, -2.831], [9.23, 3.553, -2.831], [10.768, 6.217, -2.831], [1.538, 0.888, -2.831], [3.077, 3.553, -2.831], [4.615, 6.217, -2.831], [4.615, 0.888, -2.831], [6.153, 3.553, -2.831], [7.692, 6.217, -2.831], [6.153, 1.776, -2.204], [7.692, 4.441, -2.204], [9.23, 7.105, -2.204], [9.23, 1.776, -2.204], [10.768, 4.441, -2.204], [12.307, 7.105, -2.204], [3.077, 1.776, -2.204], [4.615, 4.441, -2.204], [6.153, 7.105, -2.204], [6.153, 1.776, -0.317], [7.692, 4.441, -0.317], [9.23, 7.105, -0.317], [9.23, 1.776, -0.317], [10.768, 4.441, -0.317], [12.307, 7.105, -0.317], [3.077, 1.776, -0.317], [4.615, 4.441, -0.317], [6.153, 7.105, -0.317], [0.0, 0.0, 0.307], [1.538, 2.664, 0.307], [3.077, 5.329, 0.307], [3.077, 0.0, 0.307], [4.615, 2.664, 0.307], [6.153, 5.329, 0.307], [6.153, 0.0, 0.307], [7.692, 2.664, 0.307], [9.23, 5.329, 0.307], [0.0, 0.0, 2.2], [1.538, 2.664, 2.2], [3.077, 5.329, 2.2], [3.077, 0.0, 2.2], [4.615, 2.664, 2.2], [6.153, 5.329, 2.2], [6.153, 0.0, 2.2], [7.692, 2.664, 2.2], [9.23, 5.329, 2.2], [6.153, 1.776, 2.831], [7.692, 4.441, 2.831], [9.23, 7.105, 2.831], [9.23, 1.776, 2.831], [10.768, 4.441, 2.831], [12.307, 7.105, 2.831], [3.077, 1.776, 2.831], [4.615, 4.441, 2.831], [6.153, 7.105, 2.831], [6.148, 1.774, 4.739], [7.696, 4.433, 4.738], [9.226, 7.111, 4.719], [9.222, 1.778, 4.728], [10.758, 4.434, 4.716], [12.306, 7.114, 4.712], [3.078, 1.77, 4.712], [4.624, 4.43, 4.712], [6.164, 7.102, 4.704], [7.686, 0.898, 5.383], [9.224, 3.543, 5.399], [10.762, 6.219, 5.309], [1.538, 0.883, 5.323], [3.074, 3.546, 5.305], [4.624, 6.217, 5.285], [4.605, 0.887, 5.385], [6.166, 3.543, 5.387], [7.7, 6.216, 5.362], [4.6, 6.203, 7.141], [3.064, 3.562, 7.174], [1.529, 0.878, 7.197], [10.786, 6.21, 7.179], [7.698, 6.219, 7.262], [7.683, 0.908, 7.302], [4.59, 0.889, 7.306], [6.179, 3.534, 7.308], [9.224, 3.524, 7.33], [3.085, 5.329, 7.733], [4.613, 7.975, 7.797], [6.147, 5.337, 7.82], [1.558, 2.633, 7.842], [4.6, 2.691, 7.854], [10.758, 7.978, 7.864], [9.251, 5.328, 7.869], [7.646, 7.987, 7.889], [7.699, 2.657, 8.071], [4.638, 7.606, 9.623], [5.781, 5.512, 9.633], [4.209, 3.132, 9.637], [1.961, 2.484, 9.697], [10.886, 7.563, 9.694], [9.649, 5.459, 9.693], [2.646, 0.038, 9.766], [3.27, 5.554, 9.893], [7.719, 2.632, 10.195], [8.93, 7.248, 11.105], [5.768, 3.835, 11.187], [10.032, 3.818, 11.239], [7.804, 0.391, 11.22], [5.469, 1.392, 12.195], [7.837, 5.104, 12.246], [0.799, 1.366, 12.264], [3.124, 5.112, 12.394], [7.903, 7.828, 13.863], [12.394, 7.923, 13.999], [5.518, 3.916, 14.078], [10.099, 3.897, 14.129], [7.81, 5.218, 14.98], [5.49, 1.255, 14.954], [3.183, 5.259, 15.002], [0.984, 1.185, 14.92], [3.22, 2.542, 15.84], [5.532, 6.579, 15.836], [7.832, 2.523, 15.781], [10.099, 6.602, 15.861], [7.818, 5.166, 17.684], [5.563, 1.27, 17.682], [3.205, 5.235, 17.703], [0.863, 1.259, 17.65], [5.557, 6.59, 18.591], [3.207, 2.519, 18.586], [10.082, 6.594, 18.599], [7.839, 2.553, 18.493], [10.17, 3.921, 19.44], [12.441, 7.85, 19.44], [5.479, 3.92, 19.442], [7.818, 7.897, 19.209]]}, "structure_relaxed_in_r2scan": {"lattice_angstrom": [[9.23, 0.0, 0.0], [4.615, 7.993, 0.0], [-1.303, -2.742, 35.432]], "species": ["Sn", "Sn", "Sn", "Sn", "Ir", "Ir", "Ir", "Sn", "Sn", "Sn", "Sn", "Ir", "Si", "Si", "Si", "Si", "Si", "Si", "Si", "Si", "Si", "C", "C", "C", "C", "C", "C", "C", "C", "C", "Si", "Si", "Si", "Si", "Si", "Si", "Si", "Si", "Si", "C", "C", "C", "C", "C", "C", "C", "C", "C", "Si", "Si", "Si", "Si", "Si", "Si", "Si", "Si", "Si", "C", "C", "C", "C", "C", "C", "C", "C", "C", "Si", "Si", "Si", "Si", "Si", "Si", "Si", "Si", "Si", "C", "C", "C", "C", "C", "C", "C", "C", "C", "Si", "Si", "Si", "Si", "Si", "Si", "Si", "Si", "Si", "C", "C", "C", "C", "C", "C", "C", "C", "C", "Si", "Si", "Si", "Si", "Si", "Si", "Si", "Si", "Si", "C", "C", "C", "C", "C", "C", "C", "C", "C", "Si", "Si", "Si", "Si", "Si", "Si", "Si", "Si", "Si", "C", "C", "C", "C", "C", "C", "C", "C", "C", "Si", "Si", "Si", "Si", "Si", "Si", "Si", "Si", "Si", "C", "C", "C", "C", "C", "C", "C", "C", "C", "Si", "Si", "Si", "Si", "Si", "Si", "Si", "Ir", "Si", "Ir", "Ir", "Ir", "Ir", "Sn", "Sn", "Sn", "Sn", "Sn", "Sn", "Sn", "Sn", "Ir", "Ir", "Ir", "Ir", "Sn", "Sn", "Sn", "Sn", "Sn", "Sn", "Sn", "Sn", "Ir", "Ir", "Ir", "Ir", "Sn", "Sn", "Sn", "Sn"], "cartesian_positions_angstrom": [[9.206, 5.324, -14.326], [2.473, 1.437, -14.156], [4.61, 5.161, -14.162], [6.764, 1.428, -14.173], [6.804, 6.74, -13.311], [11.665, 6.746, -13.312], [9.232, 2.544, -13.338], [13.843, 8.011, -12.976], [9.224, 7.822, -12.646], [11.38, 4.091, -12.647], [7.051, 4.079, -12.643], [4.616, 2.67, -12.382], [9.232, 1.852, -10.619], [12.238, 7.065, -10.63], [6.226, 7.065, -10.628], [4.618, 4.282, -10.402], [3.217, 1.857, -10.404], [6.016, 1.858, -10.404], [9.232, 7.135, -10.212], [10.795, 4.426, -10.213], [7.666, 4.425, -10.211], [7.655, 0.909, -9.988], [1.58, 0.909, -9.988], [4.617, 6.175, -9.992], [10.78, 6.223, -9.738], [9.23, 3.54, -9.738], [7.683, 6.222, -9.737], [3.086, 3.55, -9.604], [4.616, 0.897, -9.604], [6.147, 3.548, -9.6], [1.554, 0.896, -7.99], [7.679, 0.896, -7.991], [4.616, 6.202, -7.992], [10.784, 6.226, -7.85], [7.678, 6.225, -7.849], [9.23, 3.536, -7.849], [3.087, 3.547, -7.776], [4.616, 0.899, -7.776], [6.145, 3.547, -7.774], [13.846, 7.994, -7.377], [6.175, 0.007, -7.243], [7.697, 2.642, -7.241], [3.094, 5.344, -7.244], [1.534, 2.643, -7.243], [3.056, 0.006, -7.242], [6.137, 5.344, -7.242], [9.231, 5.329, -7.246], [4.615, 2.664, -7.156], [0.0, -0.001, -5.408], [1.534, 2.651, -5.35], [3.086, 5.34, -5.351], [3.062, 0.002, -5.35], [4.615, 2.664, -5.303], [6.144, 5.34, -5.35], [6.168, 0.002, -5.35], [7.697, 2.651, -5.349], [9.23, 5.328, -5.35], [7.703, 0.882, -4.725], [9.231, 3.55, -4.721], [10.77, 6.218, -4.722], [1.527, 0.882, -4.726], [3.069, 3.558, -4.713], [4.615, 6.229, -4.725], [4.615, 0.878, -4.713], [6.161, 3.557, -4.713], [7.691, 6.218, -4.721], [7.692, 0.888, -2.831], [9.23, 3.553, -2.831], [10.768, 6.217, -2.831], [1.538, 0.888, -2.831], [3.077, 3.553, -2.831], [4.615, 6.217, -2.831], [4.615, 0.888, -2.831], [6.153, 3.553, -2.831], [7.692, 6.217, -2.831], [6.153, 1.776, -2.204], [7.692, 4.441, -2.204], [9.23, 7.105, -2.204], [9.23, 1.776, -2.204], [10.768, 4.441, -2.204], [12.307, 7.105, -2.204], [3.077, 1.776, -2.204], [4.615, 4.441, -2.204], [6.153, 7.105, -2.204], [6.153, 1.776, -0.317], [7.692, 4.441, -0.317], [9.23, 7.105, -0.317], [9.23, 1.776, -0.317], [10.768, 4.441, -0.317], [12.307, 7.105, -0.317], [3.077, 1.776, -0.317], [4.615, 4.441, -0.317], [6.153, 7.105, -0.317], [0.0, 0.0, 0.307], [1.538, 2.664, 0.307], [3.077, 5.329, 0.307], [3.077, 0.0, 0.307], [4.615, 2.664, 0.307], [6.153, 5.329, 0.307], [6.153, 0.0, 0.307], [7.692, 2.664, 0.307], [9.23, 5.329, 0.307], [0.0, 0.0, 2.2], [1.538, 2.664, 2.2], [3.077, 5.329, 2.2], [3.077, 0.0, 2.2], [4.615, 2.664, 2.2], [6.153, 5.329, 2.2], [6.153, 0.0, 2.2], [7.692, 2.664, 2.2], [9.23, 5.329, 2.2], [6.153, 1.776, 2.831], [7.692, 4.441, 2.831], [9.23, 7.105, 2.831], [9.23, 1.776, 2.831], [10.768, 4.441, 2.831], [12.307, 7.105, 2.831], [3.077, 1.776, 2.831], [4.615, 4.441, 2.831], [6.153, 7.105, 2.831], [6.15, 1.776, 4.741], [7.694, 4.434, 4.741], [9.222, 7.113, 4.719], [9.221, 1.778, 4.73], [10.755, 4.435, 4.716], [12.307, 7.116, 4.713], [3.077, 1.771, 4.711], [4.625, 4.431, 4.715], [6.164, 7.103, 4.706], [7.687, 0.898, 5.386], [9.222, 3.543, 5.395], [10.76, 6.222, 5.301], [1.537, 0.884, 5.323], [3.072, 3.546, 5.302], [4.625, 6.218, 5.289], [4.606, 0.89, 5.38], [6.163, 3.544, 5.389], [7.697, 6.216, 5.366], [4.604, 6.208, 7.144], [3.063, 3.568, 7.165], [1.529, 0.882, 7.195], [10.786, 6.213, 7.162], [7.701, 6.217, 7.268], [7.687, 0.91, 7.31], [4.588, 0.896, 7.296], [6.173, 3.535, 7.316], [9.219, 3.525, 7.329], [3.082, 5.337, 7.72], [4.622, 7.977, 7.811], [6.147, 5.338, 7.834], [1.558, 2.637, 7.843], [4.586, 2.694, 7.862], [10.753, 7.976, 7.854], [9.264, 5.332, 7.865], [7.649, 7.992, 7.884], [7.691, 2.658, 8.073], [4.666, 7.6, 9.641], [5.738, 5.499, 9.64], [4.169, 3.103, 9.642], [1.906, 2.499, 9.702], [10.876, 7.57, 9.666], [9.695, 5.418, 9.676], [2.706, 0.064, 9.757], [3.206, 5.508, 9.86], [7.723, 2.632, 10.198], [8.965, 7.227, 11.088], [5.664, 3.842, 11.223], [9.851, 3.745, 11.212], [7.77, 0.337, 11.204], [5.472, 1.398, 12.181], [7.731, 5.147, 12.224], [0.764, 1.303, 12.279], [3.133, 5.146, 12.373], [7.908, 7.852, 13.888], [12.39, 7.906, 14.016], [5.5, 3.92, 14.105], [10.092, 3.908, 14.065], [7.796, 5.223, 14.95], [5.497, 1.272, 14.939], [3.162, 5.248, 14.959], [0.966, 1.206, 14.936], [3.199, 2.552, 15.798], [5.519, 6.583, 15.789], [7.841, 2.545, 15.739], [10.089, 6.596, 15.794], [7.873, 5.184, 17.654], [5.61, 1.278, 17.663], [3.235, 5.239, 17.657], [0.907, 1.276, 17.65], [5.602, 6.596, 18.532], [3.258, 2.511, 18.544], [10.114, 6.619, 18.54], [7.881, 2.571, 18.472], [10.214, 3.936, 19.393], [12.49, 7.863, 19.373], [5.53, 3.937, 19.38], [7.856, 7.902, 19.224]]}}, {"contact_face": "(111)", "contact_strains_percent": [4.4, 4.4], "area_angstrom2": 57.4, "formula": "C56Ir13Si63Sn20", "electron_barrier_eV": 0.85, "hole_barrier_eV": 2.06, "interface_energy_J_per_m2": 1.62, "rough_electron_barrier_at_the_opposite_face_eV": 1.3, "k_mesh": [4, 4, 1], "largest_force_eV_per_angstrom": 0.035, "relaxation_settled": true, "thickest_mixed_layer_angstrom": 0.0, "contact_atoms": 33, "contact_atoms_over_3.6_angstrom_from_the_semiconductors": 18, "structure_from_the_learned_potential": {"lattice_angstrom": [[6.153, 5.329, 0.0], [-7.692, 2.664, 0.0], [2.617, -1.544, 34.762]], "species": ["Sn", "Sn", "Sn", "Ir", "Sn", "Sn", "Ir", "Ir", "Si", "Si", "Si", "Si", "Si", "Si", "Si", "C", "C", "C", "C", "C", "C", "C", "Si", "Si", "Si", "Si", "Si", "Si", "Si", "C", "C", "C", "C", "C", "C", "C", "Si", "Si", "Si", "Si", "Si", "Si", "Si", "C", "C", "C", "C", "C", "C", "C", "Si", "Si", "Si", "Si", "Si", "Si", "Si", "C", "C", "C", "C", "C", "C", "C", "Si", "Si", "Si", "Si", "Si", "Si", "Si", "C", "C", "C", "C", "C", "C", "C", "Si", "Si", "Si", "Si", "Si", "Si", "Si", "C", "C", "C", "C", "C", "C", "C", "Si", "Si", "Si", "Si", "Si", "Si", "Si", "C", "C", "C", "C", "C", "C", "C", "Si", "Si", "Si", "Si", "Si", "Si", "Si", "C", "C", "C", "C", "C", "C", "C", "Si", "Si", "Si", "Si", "Si", "Si", "Si", "Ir", "Ir", "Ir", "Ir", "Sn", "Sn", "Sn", "Sn", "Sn", "Sn", "Ir", "Ir", "Ir", "Sn", "Sn", "Sn", "Sn", "Sn", "Sn", "Ir", "Ir", "Ir", "Sn", "Sn", "Sn"], "cartesian_positions_angstrom": [[3.726, 5.542, -13.63], [-4.968, 4.975, -13.621], [-1.397, 5.413, -13.493], [1.295, 4.53, -13.074], [-5.097, 1.869, -12.89], [-0.498, 2.555, -12.865], [-1.588, 7.888, -12.439], [-3.05, 3.513, -12.318], [1.516, 4.452, -10.634], [4.728, 4.516, -10.481], [-4.475, 4.384, -10.392], [-0.103, 7.141, -10.383], [-1.651, 4.357, -10.351], [0.013, 1.677, -10.363], [-3.081, 1.907, -10.347], [3.118, 3.572, -9.968], [1.519, 6.236, -9.876], [-0.007, 3.532, -9.862], [-1.559, 6.16, -9.745], [-1.574, 0.917, -9.739], [-6.094, 3.568, -9.75], [-3.079, 3.551, -9.492], [3.088, 3.568, -7.968], [1.525, 6.219, -7.926], [0.004, 3.544, -7.92], [-1.549, 6.202, -7.861], [-1.549, 0.898, -7.858], [-6.129, 3.558, -7.86], [-3.078, 3.553, -7.702], [1.557, 2.682, -7.292], [3.06, 5.328, -7.29], [0.002, 5.317, -7.278], [-7.688, 2.666, -7.269], [-3.095, 5.359, -7.219], [-1.51, 2.662, -7.207], [-4.63, 2.64, -7.206], [-4.626, 2.652, -5.329], [-3.084, 5.348, -5.336], [-1.52, 2.661, -5.33], [0.004, 5.324, -5.366], [0.002, 0.001, -5.361], [1.547, 2.674, -5.372], [3.07, 5.327, -5.372], [-6.158, 3.562, -4.724], [3.071, 3.561, -4.718], [-3.076, 3.554, -4.72], [-1.531, 6.219, -4.723], [-1.542, 0.879, -4.724], [0.011, 3.555, -4.719], [1.537, 6.207, -4.718], [-6.153, 3.553, -2.831], [3.077, 3.553, -2.831], [-3.077, 3.553, -2.831], [-1.538, 6.217, -2.831], [-1.538, 0.888, -2.831], [0.0, 3.553, -2.831], [1.538, 6.217, -2.831], [0.0, 1.776, -2.204], [1.538, 4.441, -2.204], [-4.615, 4.441, -2.204], [4.615, 4.441, -2.204], [-3.077, 1.776, -2.204], [-1.538, 4.441, -2.204], [0.0, 7.105, -2.204], [0.0, 1.776, -0.317], [1.538, 4.441, -0.317], [-4.615, 4.441, -0.317], [4.615, 4.441, -0.317], [-3.077, 1.776, -0.317], [-1.538, 4.441, -0.317], [0.0, 7.105, -0.317], [-4.615, 2.664, 0.307], [-3.077, 5.329, 0.307], [-1.538, 2.664, 0.307], [0.0, 5.329, 0.307], [0.0, 0.0, 0.307], [1.538, 2.664, 0.307], [3.077, 5.329, 0.307], [-4.615, 2.664, 2.2], [-3.077, 5.329, 2.2], [-1.538, 2.664, 2.2], [0.0, 5.329, 2.2], [0.0, 0.0, 2.2], [1.538, 2.664, 2.2], [3.077, 5.329, 2.2], [0.0, 1.776, 2.831], [1.538, 4.441, 2.831], [-4.615, 4.441, 2.831], [4.615, 4.441, 2.831], [-3.077, 1.776, 2.831], [-1.538, 4.441, 2.831], [0.0, 7.105, 2.831], [-0.003, 1.765, 4.725], [1.544, 4.442, 4.714], [-4.621, 4.442, 4.716], [4.607, 4.436, 4.717], [-3.074, 1.772, 4.709], [-1.534, 4.444, 4.7], [0.004, 7.108, 4.719], [-6.151, 3.548, 5.381], [3.073, 3.55, 5.373], [-3.075, 3.553, 5.307], [-1.542, 6.224, 5.334], [-1.55, 0.872, 5.378], [0.006, 3.55, 5.318], [1.547, 6.222, 5.354], [-3.061, 3.553, 7.162], [0.006, 3.553, 7.184], [-1.548, 6.221, 7.207], [1.538, 6.233, 7.242], [-1.567, 0.877, 7.279], [3.071, 3.531, 7.273], [-6.136, 3.553, 7.286], [-0.015, 5.352, 7.786], [-1.526, 2.665, 7.787], [-3.055, 5.306, 7.838], [-0.004, -0.006, 7.898], [1.515, 2.652, 7.891], [-4.569, 2.687, 7.894], [3.033, 5.307, 7.96], [-0.037, 5.159, 9.635], [-1.587, 2.907, 9.645], [-2.875, 4.991, 9.689], [-0.058, 0.028, 9.759], [-4.042, 2.703, 9.737], [1.329, 2.914, 9.771], [2.529, 5.02, 9.795], [-1.549, 6.234, 11.105], [3.311, 3.249, 11.14], [-0.239, 1.812, 11.19], [1.318, 6.469, 11.233], [-5.509, 3.634, 12.187], [3.788, 5.792, 12.22], [-0.126, 4.284, 12.393], [-3.233, 5.561, 13.739], [1.35, 6.458, 14.128], [-0.167, 1.822, 14.161], [3.899, 5.493, 14.911], [-0.669, 4.592, 14.96], [-5.262, 3.76, 14.893], [-2.734, 2.929, 15.742], [-1.277, 7.172, 15.766], [1.921, 3.71, 15.76], [3.879, 5.556, 17.595], [-0.638, 4.598, 17.668], [-5.345, 3.666, 17.578], [-2.653, 2.858, 18.486], [-1.176, 7.22, 18.482], [1.788, 3.725, 18.53], [-3.362, 5.525, 18.971], [-0.167, 1.811, 19.311], [1.454, 6.484, 19.371]]}, "structure_relaxed_in_r2scan": {"lattice_angstrom": [[6.153, 5.329, 0.0], [-7.692, 2.664, 0.0], [2.513, -1.507, 34.686]], "species": ["Sn", "Sn", "Sn", "Ir", "Sn", "Sn", "Ir", "Ir", "Si", "Si", "Si", "Si", "Si", "Si", "Si", "C", "C", "C", "C", "C", "C", "C", "Si", "Si", "Si", "Si", "Si", "Si", "Si", "C", "C", "C", "C", "C", "C", "C", "Si", "Si", "Si", "Si", "Si", "Si", "Si", "C", "C", "C", "C", "C", "C", "C", "Si", "Si", "Si", "Si", "Si", "Si", "Si", "C", "C", "C", "C", "C", "C", "C", "Si", "Si", "Si", "Si", "Si", "Si", "Si", "C", "C", "C", "C", "C", "C", "C", "Si", "Si", "Si", "Si", "Si", "Si", "Si", "C", "C", "C", "C", "C", "C", "C", "Si", "Si", "Si", "Si", "Si", "Si", "Si", "C", "C", "C", "C", "C", "C", "C", "Si", "Si", "Si", "Si", "Si", "Si", "Si", "C", "C", "C", "C", "C", "C", "C", "Si", "Si", "Si", "Si", "Si", "Si", "Si", "Ir", "Ir", "Ir", "Ir", "Sn", "Sn", "Sn", "Sn", "Sn", "Sn", "Ir", "Ir", "Ir", "Sn", "Sn", "Sn", "Sn", "Sn", "Sn", "Ir", "Ir", "Ir", "Sn", "Sn", "Sn"], "cartesian_positions_angstrom": [[3.75, 5.538, -13.597], [-4.98, 4.905, -13.637], [-1.349, 5.36, -13.414], [1.296, 4.498, -13.085], [-5.079, 1.835, -12.885], [-0.471, 2.515, -12.802], [-1.559, 7.846, -12.444], [-3.027, 3.468, -12.37], [1.505, 4.452, -10.638], [4.727, 4.516, -10.482], [-4.474, 4.384, -10.408], [-0.109, 7.139, -10.386], [-1.66, 4.352, -10.348], [0.011, 1.702, -10.334], [-3.082, 1.911, -10.358], [3.111, 3.576, -9.971], [1.515, 6.233, -9.875], [-0.007, 3.544, -9.834], [-1.564, 6.155, -9.736], [-1.574, 0.92, -9.736], [-6.096, 3.57, -9.753], [-3.089, 3.553, -9.489], [3.088, 3.566, -7.97], [1.525, 6.22, -7.929], [-0.0, 3.553, -7.91], [-1.551, 6.196, -7.859], [-1.556, 0.902, -7.862], [-6.129, 3.561, -7.865], [-3.081, 3.555, -7.705], [1.553, 2.682, -7.286], [3.06, 5.327, -7.284], [0.003, 5.324, -7.264], [-7.691, 2.668, -7.267], [-3.098, 5.358, -7.21], [-1.515, 2.663, -7.201], [-4.632, 2.642, -7.203], [-4.628, 2.652, -5.331], [-3.087, 5.349, -5.335], [-1.523, 2.661, -5.33], [0.003, 5.325, -5.361], [0.0, 0.002, -5.362], [1.546, 2.674, -5.371], [3.067, 5.327, -5.37], [-6.158, 3.562, -4.721], [3.07, 3.561, -4.714], [-3.078, 3.555, -4.717], [-1.533, 6.22, -4.72], [-1.543, 0.881, -4.721], [0.009, 3.554, -4.716], [1.536, 6.21, -4.714], [-6.153, 3.553, -2.831], [3.077, 3.553, -2.831], [-3.077, 3.553, -2.831], [-1.538, 6.217, -2.831], [-1.538, 0.888, -2.831], [0.0, 3.553, -2.831], [1.538, 6.217, -2.831], [0.0, 1.776, -2.204], [1.538, 4.441, -2.204], [-4.615, 4.441, -2.204], [4.615, 4.441, -2.204], [-3.077, 1.776, -2.204], [-1.538, 4.441, -2.204], [0.0, 7.105, -2.204], [0.0, 1.776, -0.317], [1.538, 4.441, -0.317], [-4.615, 4.441, -0.317], [4.615, 4.441, -0.317], [-3.077, 1.776, -0.317], [-1.538, 4.441, -0.317], [0.0, 7.105, -0.317], [-4.615, 2.664, 0.307], [-3.077, 5.329, 0.307], [-1.538, 2.664, 0.307], [0.0, 5.329, 0.307], [0.0, 0.0, 0.307], [1.538, 2.664, 0.307], [3.077, 5.329, 0.307], [-4.615, 2.664, 2.2], [-3.077, 5.329, 2.2], [-1.538, 2.664, 2.2], [0.0, 5.329, 2.2], [0.0, 0.0, 2.2], [1.538, 2.664, 2.2], [3.077, 5.329, 2.2], [0.0, 1.776, 2.831], [1.538, 4.441, 2.831], [-4.615, 4.441, 2.831], [4.615, 4.441, 2.831], [-3.077, 1.776, 2.831], [-1.538, 4.441, 2.831], [0.0, 7.105, 2.831], [-0.001, 1.765, 4.728], [1.546, 4.443, 4.716], [-4.621, 4.442, 4.719], [4.61, 4.44, 4.721], [-3.071, 1.77, 4.714], [-1.534, 4.448, 4.704], [0.003, 7.108, 4.723], [-6.15, 3.546, 5.377], [3.076, 3.551, 5.365], [-3.074, 3.553, 5.307], [-1.543, 6.226, 5.34], [-1.546, 0.874, 5.38], [0.006, 3.552, 5.311], [1.548, 6.222, 5.351], [-3.06, 3.555, 7.164], [0.004, 3.557, 7.176], [-1.547, 6.225, 7.224], [1.538, 6.231, 7.242], [-1.557, 0.884, 7.294], [3.072, 3.533, 7.267], [-6.137, 3.559, 7.286], [-0.014, 5.35, 7.783], [-1.527, 2.676, 7.791], [-3.062, 5.307, 7.84], [0.003, -0.001, 7.912], [1.517, 2.663, 7.874], [-4.567, 2.682, 7.888], [3.039, 5.305, 7.952], [-0.04, 5.128, 9.632], [-1.564, 2.936, 9.661], [-2.918, 5.003, 9.697], [-0.002, 0.037, 9.785], [-4.082, 2.714, 9.75], [1.327, 2.938, 9.749], [2.547, 5.039, 9.796], [-1.556, 6.224, 11.094], [3.292, 3.266, 11.156], [-0.186, 1.829, 11.192], [1.32, 6.442, 11.234], [-5.491, 3.599, 12.193], [3.839, 5.772, 12.212], [-0.134, 4.31, 12.412], [-3.256, 5.571, 13.769], [1.358, 6.43, 14.115], [-0.2, 1.854, 14.171], [3.885, 5.505, 14.89], [-0.711, 4.607, 14.95], [-5.34, 3.697, 14.884], [-2.773, 2.911, 15.686], [-1.268, 7.193, 15.718], [1.91, 3.682, 15.766], [3.889, 5.577, 17.559], [-0.597, 4.61, 17.64], [-5.348, 3.653, 17.56], [-2.659, 2.897, 18.405], [-1.202, 7.206, 18.455], [1.831, 3.743, 18.604], [-3.334, 5.532, 18.909], [-0.19, 1.838, 19.285], [1.442, 6.499, 19.35]]}}], "notes_on_the_results": {"notes": ["the search could add or remove atoms at the chemical potentials given, as if from a reservoir, and the interface energy includes what that gained; had the two crystals been their only source, with pure elements left over, the same cells would give 2.13 J/m², or less if those elements reacted in turn"]}, "run_times": ["structure search with the learned potential PET-MAD, 2 runs (152 to 197 atoms): 908 to 996 s each on 16 vCPUs (AMD EPYC).", "r²SCAN relaxation in our DFT code, 2 runs (152 to 197 atoms): 168 to 205 s each on 16 vCPUs (Intel Xeon).", "r²SCAN single point in our DFT code (197 atoms): 1,250 s on 16 vCPUs (Intel Xeon).", "r²SCAN single point in our DFT code (152 atoms): 347 s on 16 vCPUs (Intel Xeon)."]}